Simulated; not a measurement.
{"material": "amorphous Sn₆₂In₂₄Ga₈Si₆ oxide", "family": "amorphous oxide semiconductors", "design": {"base": "Sn", "second": "Ga", "second_percent": 8, "third": "Si", "third_percent": 6, "fourth": "In", "fourth_percent": 24}, "nominal_atomic_percent": {"Ga": 2.82, "In": 8.45, "O": 64.79, "Si": 2.11, "Sn": 21.83}, "method": "One cell of this glass, which learned potentials quenched from the melt and DFT then relaxed. One cell's values scatter about the glass's. Springs kept the hot anions from pairing. So fast a quench leaves more disorder than a real glass has, and the composition may really crystallise or unmix. VASP then calculated the cells in r²SCAN+rVV10 at one k-point, without spin. A cell counts as relaxed if no force is over 0.15 eV/Å. A learned potential proposes how the ions follow a strain or a field, and directions in which it slides are pinned. That can leave one cell's modulus a fifth too high. The moduli are Voigt's averages, an upper bound. Neighbours are counted within 1.32 times the cation's usual distance to its three nearest anions, and their means are over the cations. The mean bond length averages each kind of bond's median. The formation energy is from the elements' crystals and molecules, whose runs had their own cutoff and k-meshes, with no correction. The electrons' responses are plain r²SCAN's. The spectrum is of independent electrons on a finer mesh, with the empty bands raised by HSE06's shift. Tauc's line is fitted where α is 30,000 to 200,000 per cm, and no gap is given where it ends well below the cells' lowest transitions. The index is at 633 nm, from ε∞ in a finite field, with that spectrum's dispersion.", "check_against_measurements": {"summary": "Against measurements on dense films and bulk glasses of oxides and oxynitrides, this method's mean error, and its root-mean-square error in a change, were: density 1% low and 5% (45 cases); Young's modulus 18% low and 21% (29 cases); index 1% high and 3% (34 cases); dielectric constant κ 3% low and 37% (76 cases); Tauc gap 13% low and 23% (31 cases, and 1 with no value). Over amorphous materials of all sorts, they were 1% high and 2% for 50 bond lengths, and 1% high and 13% for 53 coordination numbers. No formation energy or thermal conductivity was compared.", "properties": {"density": {"bar": "met", "least_change_taken_as_resolved": "12%"}, "Young's modulus": {"bar": "missed, with an error in a change of 21% (23% among films), against a bar of 11% and 64% for predicting no change", "least_change_taken_as_resolved": "26%"}, "refractive index": {"bar": "missed, with an error in a change of 4.1% among films, against a bar of 3.5% and 19% for predicting no change", "least_change_taken_as_resolved": "7%"}, "dielectric constant κ": {"bar": "missed, with an error in a change of 37% (45% among films), against a bar of 15% and 90% for predicting no change", "least_change_taken_as_resolved": "57%"}, "mean bond length": {"bar": "missed, with an error in a change of 2.7% among films, against a bar of 2% and 22% for predicting no change", "least_change_taken_as_resolved": "4%"}, "mean coordination number": {"bar": "missed, with an error in a change of 13% (15% among films), against a bar of 10% and 69% for predicting no change", "least_change_taken_as_resolved": "17%"}}}, "atoms_in_the_cell": {"Ga": 3, "In": 7, "O": 63, "Si": 2, "Sn": 22}, "density_g_per_cm3": 6.112, "youngs_modulus_gpa": 105.28, "mean_coordination": 5.529, "mean_bond_length_angstrom": 2.052, "formation_energy_ev_per_atom": -1.839, "bulk_modulus_gpa": 99.57, "shear_modulus_gpa": 39.765, "failures": [], "structure_from_the_learned_potential": {"cubic_cell_side_angstrom": 10.859, "positions_angstrom": {"Ga": [[4.42, 5.623, 3.496], [10.112, 2.248, 5.785], [10.399, 10.286, 9.135]], "In": [[0.721, 8.499, 0.46], [7.284, 4.615, 8.609], [5.963, 8.798, 7.256], [4.803, 5.43, 0.463], [9.159, 9.782, 3.008], [0.918, 3.381, 3.401], [6.931, 8.678, 0.003]], "O": [[8.492, 1.502, 6.269], [0.349, 0.642, 7.77], [0.012, 3.345, 7.09], [8.673, 4.826, 1.992], [1.07, 10.318, 10.22], [8.116, 0.965, 3.286], [4.237, 3.877, 7.264], [0.16, 0.907, 4.965], [9.91, 9.399, 7.53], [7.327, 4.18, 6.661], [6.765, 9.92, 4.313], [7.707, 2.335, 0.882], [0.624, 2.009, 10.214], [2.934, 6.599, 4.439], [3.404, 6.278, 2.019], [2.122, 6.229, 7.172], [10.211, 2.162, 1.655], [5.393, 1.6, 2.518], [5.574, 10.542, 10.809], [3.368, 3.69, 0.559], [3.221, 1.375, 9.086], [10.108, 9.059, 4.792], [9.797, 8.616, 9.971], [1.138, 4.87, 2.001], [7.765, 9.932, 1.414], [3.141, 6.006, 10.137], [1.779, 4.059, 5.202], [4.388, 10.078, 8.184], [7.137, 3.112, 4.257], [10.513, 7.21, 1.901], [10.39, 4.27, 10.704], [6.565, 0.035, 6.886], [3.023, 0.63, 0.854], [8.948, 0.566, 9.624], [0.088, 6.186, 4.594], [5.706, 7.352, 3.604], [3.029, 8.763, 10.738], [9.907, 3.343, 4.273], [10.721, 10.162, 1.709], [1.967, 9.234, 6.367], [8.513, 2.992, 8.934], [7.768, 7.715, 6.575], [7.806, 5.625, 4.526], [0.6, 6.527, 10.437], [4.706, 8.896, 5.471], [5.526, 5.178, 9.397], [7.916, 6.999, 0.815], [4.516, 7.14, 7.434], [5.818, 5.044, 2.257], [1.84, 1.754, 2.646], [8.361, 7.853, 3.431], [7.234, 8.702, 8.885], [9.997, 6.48, 6.913], [5.982, 2.004, 8.616], [3.597, 3.677, 3.459], [2.773, 1.798, 6.584], [1.945, 4.08, 8.843], [8.648, 6.023, 9.34], [5.27, 4.867, 5.028], [1.933, 8.446, 2.359], [4.64, 9.591, 2.826], [5.112, 1.752, 5.561], [5.406, 7.51, 0.729]], "Si": [[6.862, 4.465, 5.188], [5.503, 8.934, 4.032]], "Sn": [[9.503, 2.466, 10.583], [6.908, 1.002, 4.973], [1.315, 6.647, 3.001], [3.802, 8.251, 1.63], [9.629, 6.045, 0.407], [9.154, 7.235, 5.154], [8.582, 2.946, 2.753], [7.727, 1.25, 8.147], [6.643, 0.668, 1.357], [8.959, 7.732, 8.303], [3.115, 7.71, 6.101], [1.529, 2.198, 8.261], [7.326, 6.34, 2.612], [3.62, 10.501, 10.038], [3.693, 3.325, 5.458], [0.295, 10.179, 6.111], [3.655, 2.292, 1.933], [0.607, 5.193, 6.4], [4.56, 1.148, 7.493], [3.73, 5.435, 8.33], [0.958, 0.793, 1.041], [1.611, 4.768, 10.753]]}}, "structure_relaxed_by_dft": {"cubic_cell_side_angstrom": 10.84, "positions_angstrom": {"Ga": [[4.411, 5.613, 3.495], [10.081, 2.262, 5.787], [10.381, 10.26, 9.126]], "In": [[0.728, 8.479, 0.454], [7.272, 4.578, 8.602], [5.95, 8.787, 7.242], [4.799, 5.421, 0.464], [9.145, 9.779, 3.005], [0.894, 3.354, 3.397], [6.93, 8.655, 10.836]], "O": [[8.47, 1.495, 6.264], [0.337, 0.654, 7.757], [0.014, 3.357, 7.085], [8.651, 4.816, 1.984], [1.088, 10.302, 10.194], [8.116, 0.967, 3.291], [4.226, 3.851, 7.262], [0.151, 0.92, 4.946], [9.884, 9.387, 7.511], [7.318, 4.151, 6.655], [6.756, 9.909, 4.313], [7.695, 2.332, 0.871], [0.628, 2.004, 10.208], [2.931, 6.596, 4.436], [3.388, 6.267, 2.012], [2.125, 6.214, 7.156], [10.202, 2.163, 1.671], [5.4, 1.591, 2.51], [5.562, 10.526, 10.762], [3.364, 3.673, 0.559], [3.217, 1.392, 9.085], [10.099, 9.047, 4.781], [9.777, 8.587, 9.959], [1.146, 4.847, 2.003], [7.755, 9.919, 1.407], [3.138, 6.002, 10.127], [1.78, 4.062, 5.181], [4.354, 10.066, 8.15], [7.111, 3.106, 4.252], [10.504, 7.185, 1.895], [10.37, 4.262, 10.684], [6.557, 0.028, 6.881], [3.031, 0.614, 0.859], [8.928, 0.549, 9.636], [0.087, 6.185, 4.583], [5.689, 7.346, 3.592], [3.022, 8.731, 10.708], [9.871, 3.364, 4.279], [10.703, 10.145, 1.697], [1.939, 9.202, 6.345], [8.524, 2.969, 8.906], [7.746, 7.712, 6.546], [7.797, 5.617, 4.522], [0.603, 6.514, 10.41], [4.681, 8.896, 5.456], [5.517, 5.141, 9.387], [7.899, 6.985, 0.812], [4.518, 7.123, 7.429], [5.811, 5.032, 2.258], [1.847, 1.741, 2.651], [8.349, 7.849, 3.414], [7.23, 8.702, 8.86], [9.98, 6.473, 6.906], [5.986, 2.005, 8.621], [3.618, 3.66, 3.454], [2.754, 1.787, 6.567], [1.941, 4.081, 8.835], [8.619, 6.013, 9.319], [5.256, 4.871, 5.042], [1.931, 8.442, 2.365], [4.641, 9.591, 2.805], [5.098, 1.744, 5.548], [5.396, 7.498, 0.72]], "Si": [[6.848, 4.459, 5.186], [5.49, 8.93, 4.024]], "Sn": [[9.492, 2.46, 10.572], [6.895, 1.006, 4.963], [1.318, 6.631, 2.992], [3.796, 8.243, 1.625], [9.61, 6.041, 0.395], [9.137, 7.228, 5.137], [8.557, 2.948, 2.753], [7.722, 1.223, 8.141], [6.628, 0.662, 1.324], [8.94, 7.715, 8.277], [3.114, 7.7, 6.1], [1.527, 2.204, 8.247], [7.312, 6.334, 2.607], [3.596, 10.477, 10.008], [3.689, 3.315, 5.449], [0.286, 10.179, 6.099], [3.658, 2.281, 1.934], [0.605, 5.191, 6.384], [4.551, 1.171, 7.493], [3.727, 5.419, 8.324], [0.966, 0.79, 1.046], [1.611, 4.759, 10.744]]}}, "run_times": ["melt and quench on the learned potential PET-MAD-S 1.6 (with VASP's single points, to correct its pressure), 6 runs (97 to 102 atoms): 2,870 to 7,630 s each on 16 vCPUs (AMD EPYC, Intel Xeon).", "r²SCAN+rVV10 relaxation in VASP, 6 runs (97 to 102 atoms): 1,390 to 7,552 s each on 16 vCPUs (AMD EPYC, Intel Xeon).", "r²SCAN response to a field in VASP, 4 runs (100 to 102 atoms): 2,889 to 3,110 s each on 16 vCPUs (AMD EPYC, Intel Xeon).", "r²SCAN+rVV10 force constants in VASP, 4 runs (100 to 102 atoms): 1,252 to 2,327 s each on 16 vCPUs (AMD EPYC, Intel Xeon).", "r²SCAN+rVV10 elastic constants in VASP, 6 runs (97 to 102 atoms): 2,745 to 6,353 s each on 16 vCPUs (AMD EPYC).", "HSE06 levels in VASP, 4 runs (100 to 102 atoms): 310 to 370 s each on 16 vCPUs (AMD EPYC, Intel Xeon).", "r²SCAN optical spectrum in VASP, 4 runs (100 to 102 atoms): 1,636 to 2,372 s each on 16 vCPUs (AMD EPYC, Intel Xeon)."]}